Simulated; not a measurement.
{"material": "amorphous Ge₀.₇Si₀.₃O₂ on GaN", "family": "amorphous insulators on GaN and silicon carbide", "design": {"channel": "GaN", "host": "Ge", "guest": "Si", "share": 0.3, "nitrogen": 0}, "what": "one periodic stack of amorphous Ge₀.₇Si₀.₃O₂ and GaN(0001), with two interfaces", "formula": "Ga120Ge28H18N120O89Si12", "method": "Quenched from the melt with the learned potential PET-MAD, and partly relaxed in r²SCAN with the channel's inner planes held. The barriers use this stack's line-up, HSE06 edges for the channel, and dielectric-dependent PBE0 edges for the vibrating glass. The channel is two mirrored halves, whose backs are capped with hydrogen and face each other across a gap.", "check_against_measurements": {"summary": "Barriers for holes were compared with 18 photoemission values from three groups, mostly of simple oxides on GaN. A change of insulator within one group's values was 0.63 eV off, against 1.03 eV for predicting no change, but among the metal oxides alone it was hardly better than predicting no change. Barriers for electrons failed the same check (1.6 eV off, no better than no change), and oxynitrides, the interface's own dipole and the other properties are unchecked.", "properties": {"barrier for holes": {"bar": "missed, with an error in a change of 0.63 eV, where 0.5 was allowed and predicting no change gives 1.03", "least_change_taken_as_resolved": "0.65 eV"}}, "failed": {"barrier for electrons": "an error in a change of 1.63 eV, against a bar of 0.50 and 1.60 for predicting no change"}}, "caveats": ["The hybrid's gaps of these glasses can miss those of real films by about 2 eV either way. Silica's is 9.9 eV against a measured 8.9 (Afanas'ev and Stesmans, 2000), and MgO's barriers on GaN are 2.3 eV for holes and 0.1 for electrons, against a measured 1.2 and 2.8 (Supardan and colleagues, 2019)."], "caution": "Some of these results are doubtful; see the notes after them.", "quench_ps": 13.8, "barriers_ev": {"electrons": 0.748, "holes": 3.545}, "r2scan_gap_at_one_k_point_ev": 1.807, "largest_force_left_ev_angstrom": 0.099, "structure_from_learned_potential": {"lattice_angstrom": [[9.567, 5.524, 0.0], [-9.567, 5.524, 0.0], [0.0, 0.0, 48.763]], "sites_fractional": [["Ga", 0.9992, 0.499, 0.5748], ["Ga", 0.1635, 0.8327, 0.5767], ["Ga", 0.9942, 0.9967, 0.5764], ["Ga", 0.1632, 0.3317, 0.5724], ["Ga", 0.3259, 0.6697, 0.5774], ["Ga", 0.3332, 0.1677, 0.5779], ["Ga", 0.4938, 0.4987, 0.5761], ["Ga", 0.6637, 0.8361, 0.5704], ["Ga", 0.5095, 0.9999, 0.5745], ["Ga", 0.6567, 0.3222, 0.5775], ["Ga", 0.8303, 0.6626, 0.5772], ["Ga", 0.8285, 0.1652, 0.576], ["N", 0.1625, 0.6682, 0.5618], ["N", 0.3369, 0.0015, 0.5643], ["N", 0.1614, 0.1614, 0.5623], ["N", 0.3289, 0.5039, 0.5624], ["N", 0.4947, 0.8275, 0.5608], ["N", 0.497, 0.3341, 0.5627], ["N", 0.6631, 0.6661, 0.5634], ["N", 0.8307, 0.0011, 0.5616], ["N", 0.6692, 0.169, 0.5605], ["N", 0.827, 0.4934, 0.5637], ["N", 0.9954, 0.8305, 0.5631], ["N", 0.9977, 0.3314, 0.5608], ["Ga", 0.1663, 0.667, 0.5224], ["Ga", 0.3338, 0.0006, 0.5234], ["Ga", 0.1662, 0.1653, 0.5224], ["Ga", 0.3331, 0.5016, 0.5225], ["Ga", 0.4981, 0.8323, 0.5214], ["Ga", 0.4998, 0.3329, 0.523], ["Ga", 0.6663, 0.6653, 0.5224], ["Ga", 0.8344, 0.0019, 0.5218], ["Ga", 0.6678, 0.1679, 0.5218], ["Ga", 0.832, 0.498, 0.5233], ["Ga", 0.9995, 0.8326, 0.523], ["Ga", 0.9993, 0.3332, 0.5217], ["N", 0.0, 0.5, 0.509], ["N", 0.1667, 0.8333, 0.509], ["N", 0.0, 0.0, 0.509], ["N", 0.1667, 0.3333, 0.509], ["N", 0.3333, 0.6667, 0.509], ["N", 0.3333, 0.1667, 0.509], ["N", 0.5, 0.5, 0.509], ["N", 0.6667, 0.8333, 0.509], ["N", 0.5, 0.0, 0.509], ["N", 0.6667, 0.3333, 0.509], ["N", 0.8333, 0.6667, 0.509], ["N", 0.8333, 0.1667, 0.509], ["Ga", 0.0, 0.5, 0.4689], ["Ga", 0.1667, 0.8333, 0.4689], ["Ga", 0.0, 0.0, 0.4689], ["Ga", 0.1667, 0.3333, 0.4689], ["Ga", 0.3333, 0.6667, 0.4689], ["Ga", 0.3333, 0.1667, 0.4689], ["Ga", 0.5, 0.5, 0.4689], ["Ga", 0.6667, 0.8333, 0.4689], ["Ga", 0.5, 0.0, 0.4689], ["Ga", 0.6667, 0.3333, 0.4689], ["Ga", 0.8333, 0.6667, 0.4689], ["Ga", 0.8333, 0.1667, 0.4689], ["N", 0.1667, 0.6667, 0.4557], ["N", 0.3333, 1.0, 0.4557], ["N", 0.1667, 0.1667, 0.4557], ["N", 0.3333, 0.5, 0.4557], ["N", 0.5, 0.8333, 0.4557], ["N", 0.5, 0.3333, 0.4557], ["N", 0.6667, 0.6667, 0.4557], ["N", 0.8333, 1.0, 0.4557], ["N", 0.6667, 0.1667, 0.4557], ["N", 0.8333, 0.5, 0.4557], ["N", 0.0, 0.8333, 0.4557], ["N", 1.0, 0.3333, 0.4557], ["Ga", 0.1667, 0.6667, 0.4156], ["Ga", 0.3333, 1.0, 0.4156], ["Ga", 0.1667, 0.1667, 0.4156], ["Ga", 0.3333, 0.5, 0.4156], ["Ga", 0.5, 0.8333, 0.4156], ["Ga", 0.5, 0.3333, 0.4156], ["Ga", 0.6667, 0.6667, 0.4156], ["Ga", 0.8333, 1.0, 0.4156], ["Ga", 0.6667, 0.1667, 0.4156], ["Ga", 0.8333, 0.5, 0.4156], ["Ga", 0.0, 0.8333, 0.4156], ["Ga", 1.0, 0.3333, 0.4156], ["N", 0.0, 0.5, 0.4025], ["N", 0.1667, 0.8333, 0.4025], ["N", 0.0, 0.0, 0.4025], ["N", 0.1667, 0.3333, 0.4025], ["N", 0.3333, 0.6667, 0.4025], ["N", 0.3333, 0.1667, 0.4025], ["N", 0.5, 0.5, 0.4025], ["N", 0.6667, 0.8333, 0.4025], ["N", 0.5, 0.0, 0.4025], ["N", 0.6667, 0.3333, 0.4025], ["N", 0.8333, 0.6667, 0.4025], ["N", 0.8333, 0.1667, 0.4025], ["Ga", 0.0, 0.5, 0.3623], ["Ga", 0.1667, 0.8333, 0.3623], ["Ga", 0.0, 0.0, 0.3623], ["Ga", 0.1667, 0.3333, 0.3623], ["Ga", 0.3333, 0.6667, 0.3623], ["Ga", 0.3333, 0.1667, 0.3623], ["Ga", 0.5, 0.5, 0.3623], ["Ga", 0.6667, 0.8333, 0.3623], ["Ga", 0.5, 0.0, 0.3623], ["Ga", 0.6667, 0.3333, 0.3623], ["Ga", 0.8333, 0.6667, 0.3623], ["Ga", 0.8333, 0.1667, 0.3623], ["N", 0.1667, 0.6667, 0.3492], ["N", 0.3333, 1.0, 0.3492], ["N", 0.1667, 0.1667, 0.3492], ["N", 0.3333, 0.5, 0.3492], ["N", 0.5, 0.8333, 0.3492], ["N", 0.5, 0.3333, 0.3492], ["N", 0.6667, 0.6667, 0.3492], ["N", 0.8333, 1.0, 0.3492], ["N", 0.6667, 0.1667, 0.3492], ["N", 0.8333, 0.5, 0.3492], ["N", 0.0, 0.8333, 0.3492], ["N", 1.0, 0.3333, 0.3492], ["H", 0.3333, 1.0, 0.3283], ["H", 0.1667, 0.1667, 0.3283], ["H", 0.3333, 0.5, 0.3283], ["H", 0.5, 0.8333, 0.3283], ["H", 0.6667, 0.6667, 0.3283], ["H", 0.6667, 0.1667, 0.3283], ["H", 0.8333, 0.5, 0.3283], ["H", 0.0, 0.8333, 0.3283], ["H", 1.0, 0.3333, 0.3283], ["Ga", 0.9948, 0.4957, 0.0015], ["Ga", 0.1616, 0.8327, 0.9988], ["Ga", 0.9963, 0.9992, 0.0017], ["Ga", 0.1603, 0.3275, 0.0019], ["Ga", 0.3272, 0.6576, 0.9971], ["Ga", 0.3315, 0.1679, 0.9987], ["Ga", 0.499, 0.4944, 0.0022], ["Ga", 0.6644, 0.829, 0.0016], ["Ga", 0.4947, 0.9905, 0.9978], ["Ga", 0.6607, 0.325, 0.0001], ["Ga", 0.8281, 0.6616, 0.0026], ["Ga", 0.8282, 0.1612, 0.9999], ["N", 0.1652, 0.6661, 0.0119], ["N", 0.3307, 0.9985, 0.0114], ["N", 0.1656, 0.1649, 0.0141], ["N", 0.3287, 0.4945, 0.0128], ["N", 0.4924, 0.8233, 0.0123], ["N", 0.4981, 0.3274, 0.0143], ["N", 0.6636, 0.6626, 0.0148], ["N", 0.8288, 0.997, 0.0145], ["N", 0.6603, 0.1568, 0.0127], ["N", 0.8275, 0.4941, 0.0136], ["N", 0.9958, 0.8309, 0.0137], ["N", 0.995, 0.3297, 0.0141], ["Ga", 0.1676, 0.6675, 0.0524], ["Ga", 0.3336, 0.0004, 0.052], ["Ga", 0.1675, 0.1667, 0.0535], ["Ga", 0.3327, 0.5, 0.053], ["Ga", 0.4985, 0.832, 0.0524], ["Ga", 0.4997, 0.3319, 0.0535], ["Ga", 0.6664, 0.6666, 0.054], ["Ga", 0.8329, 0.0001, 0.0536], ["Ga", 0.6656, 0.1646, 0.0527], ["Ga", 0.8321, 0.4987, 0.0535], ["Ga", 0.0002, 0.8336, 0.0534], ["Ga", 0.999, 0.3324, 0.0536], ["N", 0.0, 0.5, 0.0664], ["N", 0.1667, 0.8333, 0.0664], ["N", 0.0, 0.0, 0.0664], ["N", 0.1667, 0.3333, 0.0664], ["N", 0.3333, 0.6667, 0.0664], ["N", 0.3333, 0.1667, 0.0664], ["N", 0.5, 0.5, 0.0664], ["N", 0.6667, 0.8333, 0.0664], ["N", 0.5, 0.0, 0.0664], ["N", 0.6667, 0.3333, 0.0664], ["N", 0.8333, 0.6667, 0.0664], ["N", 0.8333, 0.1667, 0.0664], ["Ga", 0.0, 0.5, 0.1065], ["Ga", 0.1667, 0.8333, 0.1065], ["Ga", 0.0, 0.0, 0.1065], ["Ga", 0.1667, 0.3333, 0.1065], ["Ga", 0.3333, 0.6667, 0.1065], ["Ga", 0.3333, 0.1667, 0.1065], ["Ga", 0.5, 0.5, 0.1065], ["Ga", 0.6667, 0.8333, 0.1065], ["Ga", 0.5, 0.0, 0.1065], ["Ga", 0.6667, 0.3333, 0.1065], ["Ga", 0.8333, 0.6667, 0.1065], ["Ga", 0.8333, 0.1667, 0.1065], ["N", 0.1667, 0.6667, 0.1196], ["N", 0.3333, 1.0, 0.1196], ["N", 0.1667, 0.1667, 0.1196], ["N", 0.3333, 0.5, 0.1196], ["N", 0.5, 0.8333, 0.1196], ["N", 0.5, 0.3333, 0.1196], ["N", 0.6667, 0.6667, 0.1196], ["N", 0.8333, 1.0, 0.1196], ["N", 0.6667, 0.1667, 0.1196], ["N", 0.8333, 0.5, 0.1196], ["N", 0.0, 0.8333, 0.1196], ["N", 1.0, 0.3333, 0.1196], ["Ga", 0.1667, 0.6667, 0.1598], ["Ga", 0.3333, 1.0, 0.1598], ["Ga", 0.1667, 0.1667, 0.1598], ["Ga", 0.3333, 0.5, 0.1598], ["Ga", 0.5, 0.8333, 0.1598], ["Ga", 0.5, 0.3333, 0.1598], ["Ga", 0.6667, 0.6667, 0.1598], ["Ga", 0.8333, 1.0, 0.1598], ["Ga", 0.6667, 0.1667, 0.1598], ["Ga", 0.8333, 0.5, 0.1598], ["Ga", 0.0, 0.8333, 0.1598], ["Ga", 1.0, 0.3333, 0.1598], ["N", 0.0, 0.5, 0.1729], ["N", 0.1667, 0.8333, 0.1729], ["N", 0.0, 0.0, 0.1729], ["N", 0.1667, 0.3333, 0.1729], ["N", 0.3333, 0.6667, 0.1729], ["N", 0.3333, 0.1667, 0.1729], ["N", 0.5, 0.5, 0.1729], ["N", 0.6667, 0.8333, 0.1729], ["N", 0.5, 0.0, 0.1729], ["N", 0.6667, 0.3333, 0.1729], ["N", 0.8333, 0.6667, 0.1729], ["N", 0.8333, 0.1667, 0.1729], ["Ga", 0.0, 0.5, 0.213], ["Ga", 0.1667, 0.8333, 0.213], ["Ga", 0.0, 0.0, 0.213], ["Ga", 0.1667, 0.3333, 0.213], ["Ga", 0.3333, 0.6667, 0.213], ["Ga", 0.3333, 0.1667, 0.213], ["Ga", 0.5, 0.5, 0.213], ["Ga", 0.6667, 0.8333, 0.213], ["Ga", 0.5, 0.0, 0.213], ["Ga", 0.6667, 0.3333, 0.213], ["Ga", 0.8333, 0.6667, 0.213], ["Ga", 0.8333, 0.1667, 0.213], ["N", 0.1667, 0.6667, 0.2262], ["N", 0.3333, 1.0, 0.2262], ["N", 0.1667, 0.1667, 0.2262], ["N", 0.3333, 0.5, 0.2262], ["N", 0.5, 0.8333, 0.2262], ["N", 0.5, 0.3333, 0.2262], ["N", 0.6667, 0.6667, 0.2262], ["N", 0.8333, 1.0, 0.2262], ["N", 0.6667, 0.1667, 0.2262], ["N", 0.8333, 0.5, 0.2262], ["N", 0.0, 0.8333, 0.2262], ["N", 1.0, 0.3333, 0.2262], ["H", 0.3333, 1.0, 0.2471], ["H", 0.1667, 0.1667, 0.2471], ["H", 0.3333, 0.5, 0.2471], ["H", 0.5, 0.8333, 0.2471], ["H", 0.6667, 0.6667, 0.2471], ["H", 0.6667, 0.1667, 0.2471], ["H", 0.8333, 0.5, 0.2471], ["H", 0.0, 0.8333, 0.2471], ["H", 1.0, 0.3333, 0.2471], ["O", 0.301, 0.9814, 0.8563], ["O", 0.644, 0.8614, 0.7052], ["Ge", 0.5789, 0.1026, 0.6304], ["O", 0.8764, 0.1859, 0.816], ["Ge", 0.6379, 0.2699, 0.929], ["Ge", 0.2246, 0.4639, 0.9394], ["O", 0.3456, 0.0933, 0.7635], ["O", 0.2835, 0.4675, 0.7808], ["O", 0.2546, 0.8495, 0.731], ["O", 0.8854, 0.2106, 0.6117], ["Ge", 0.9135, 0.9468, 0.6458], ["Ge", 0.0668, 0.4427, 0.8756], ["O", 0.0056, 0.335, 0.6561], ["Ge", 0.7375, 0.7415, 0.9442], ["Si", 0.7806, 0.9062, 0.7247], ["O", 0.3358, 0.2072, 0.9622], ["Ge", 0.4335, 0.956, 0.841], ["O", 0.5291, 0.4999, 0.9656], ["O", 0.6888, 0.4752, 0.763], ["Ge", 0.9948, 0.7759, 0.9416], ["O", 0.5034, 0.539, 0.7036], ["O", 0.6073, 0.0016, 0.6059], ["Si", 0.7852, 0.6211, 0.6452], ["O", 0.7613, 0.9015, 0.8212], ["O", 0.1237, 0.3137, 0.9622], ["Si", 0.4355, 0.517, 0.792], ["O", 0.9401, 0.989, 0.7139], ["O", 0.7898, 0.618, 0.6127], ["O", 0.3982, 0.9352, 0.8055], ["Ge", 0.9166, 0.3595, 0.818], ["Ge", 0.4856, 0.5072, 0.6669], ["O", 0.8516, 0.1605, 0.9627], ["O", 0.5184, 0.0883, 0.7193], ["Si", 0.9847, 0.1542, 0.9513], ["O", 0.4771, 0.8863, 0.7571], ["O", 0.8327, 0.6707, 0.9636], ["O", 0.0752, 0.0148, 0.6632], ["Ge", 0.4876, 0.9353, 0.9271], ["O", 0.3552, 0.6232, 0.8977], ["O", 0.5539, 0.623, 0.7712], ["O", 0.532, 0.3366, 0.918], ["Ge", 0.9518, 0.4888, 0.9312], ["O", 0.8944, 0.5795, 0.6591], ["Ge", 0.2797, 0.8146, 0.6325], ["O", 0.8609, 0.7579, 0.7852], ["O", 0.5708, 0.1054, 0.9145], ["O", 0.4726, 0.6629, 0.6631], ["O", 0.4023, 0.805, 0.858], ["O", 0.3634, 0.6888, 0.7182], ["O", 0.8146, 0.7727, 0.657], ["O", 0.0361, 0.5455, 0.705], ["O", 0.8964, 0.8394, 0.925], ["O", 0.2254, 0.6569, 0.7646], ["O", 0.4441, 0.4741, 0.6123], ["Si", 0.3065, 0.7305, 0.8847], ["Si", 0.7394, 0.3637, 0.7696], ["Ge", 0.5388, 0.702, 0.9002], ["O", 0.9232, 0.9558, 0.611], ["O", 0.7607, 0.7586, 0.736], ["O", 0.849, 0.0606, 0.8699], ["Si", 0.1585, 0.4928, 0.7719], ["O", 0.2019, 0.7308, 0.664], ["Ge", 0.4556, 0.0944, 0.7888], ["O", 0.3436, 0.7258, 0.6131], ["O", 0.5814, 0.2389, 0.6111], ["O", 0.8064, 0.3647, 0.9139], ["O", 0.1063, 0.0525, 0.8795], ["O", 0.028, 0.9015, 0.8301], ["Ge", 0.6113, 0.0389, 0.7419], ["O", 0.87, 0.2301, 0.7033], ["O", 0.4634, 0.9339, 0.9618], ["Ge", 0.0404, 0.663, 0.6799], ["O", 0.0677, 0.466, 0.7999], ["O", 0.4143, 0.9807, 0.6443], ["O", 0.0216, 0.7859, 0.7001], ["O", 0.3033, 0.6112, 0.9594], ["Ge", 0.3391, 0.0303, 0.7293], ["O", 0.6182, 0.0552, 0.8433], ["Si", 0.3115, 0.3351, 0.6245], ["O", 0.438, 0.373, 0.7966], ["Si", 0.4244, 0.2965, 0.8255], ["O", 0.7412, 0.6452, 0.8332], ["O", 0.1647, 0.3391, 0.6136], ["O", 0.6813, 0.8282, 0.9646], ["Si", 0.021, 0.3493, 0.623], ["O", 0.7588, 0.0201, 0.745], ["O", 0.1153, 0.317, 0.8712], ["Ge", 0.1731, 0.0272, 0.8487], ["O", 0.0814, 0.4499, 0.9155], ["O", 0.6323, 0.5025, 0.6565], ["O", 0.3293, 0.3563, 0.6576], ["O", 0.3258, 0.8391, 0.9089], ["O", 0.1557, 0.8345, 0.6139], ["O", 0.831, 0.3657, 0.7447], ["Ge", 0.4334, 0.3596, 0.9433], ["O", 0.624, 0.1769, 0.7702], ["Ge", 0.7707, 0.0461, 0.8379], ["Si", 0.3303, 0.7666, 0.7423], ["O", 0.9948, 0.1589, 0.9186], ["O", 0.6141, 0.63, 0.9207], ["O", 0.0804, 0.3921, 0.7459], ["O", 0.0075, 0.0363, 0.9652], ["O", 0.1505, 0.6231, 0.8731], ["O", 0.3219, 0.4001, 0.9235], ["O", 0.2614, 0.1932, 0.8335], ["O", 0.0374, 0.4913, 0.6112], ["O", 0.8287, 0.027, 0.6616], ["Ge", 0.0657, 0.9599, 0.6968], ["O", 0.9968, 0.4966, 0.9645], ["O", 0.6642, 0.2999, 0.9636], ["O", 0.9261, 0.4004, 0.8533], ["O", 0.5922, 0.8696, 0.9127], ["O", 0.6895, 0.1781, 0.659], ["O", 0.2916, 0.1909, 0.6132], ["Ge", 0.7191, 0.6487, 0.7639], ["O", 0.512, 0.4155, 0.8486], ["O", 0.4932, 0.199, 0.8182], ["O", 0.9939, 0.653, 0.9189], ["O", 0.793, 0.3877, 0.801], ["O", 0.596, 0.6861, 0.8684], ["O", 0.2336, 0.0742, 0.7111], ["Ge", 0.9611, 0.3864, 0.7213], ["Ge", 0.848, 0.1905, 0.6675], ["Ge", 0.4981, 0.6953, 0.6986], ["O", 0.474, 0.5955, 0.8216], ["Ge", 0.0158, 0.1424, 0.8841], ["O", 0.1401, 0.8513, 0.9617], ["Si", 0.5805, 0.5852, 0.8435], ["Ge", 0.8538, 0.8101, 0.8187]]}, "structure_after_r2scan": {"lattice_angstrom": [[9.567, 5.524, 0.0], [-9.567, 5.524, 0.0], [0.0, 0.0, 48.763]], "sites_fractional": [["Ga", 0.0047, 0.5032, 0.5746], ["Ga", 0.1689, 0.8371, 0.5766], ["Ga", 0.9998, 0.0008, 0.5758], ["Ga", 0.1684, 0.3355, 0.5723], ["Ga", 0.3313, 0.6745, 0.5772], ["Ga", 0.337, 0.1719, 0.5772], ["Ga", 0.4991, 0.5029, 0.5754], ["Ga", 0.6677, 0.8391, 0.5707], ["Ga", 0.515, 0.0039, 0.5741], ["Ga", 0.6627, 0.327, 0.577], ["Ga", 0.8363, 0.667, 0.5765], ["Ga", 0.8331, 0.1688, 0.5765], ["N", 0.1676, 0.6724, 0.5618], ["N", 0.3421, 0.006, 0.5643], ["N", 0.1665, 0.1659, 0.5622], ["N", 0.3335, 0.5076, 0.5624], ["N", 0.4995, 0.8315, 0.5608], ["N", 0.502, 0.3376, 0.5626], ["N", 0.6686, 0.67, 0.5634], ["N", 0.8349, 0.0043, 0.562], ["N", 0.6745, 0.1732, 0.5604], ["N", 0.8322, 0.4974, 0.5636], ["N", 0.0012, 0.8349, 0.5629], ["N", 0.0023, 0.3348, 0.561], ["Ga", 0.167, 0.6675, 0.5224], ["Ga", 0.3345, 0.0011, 0.5233], ["Ga", 0.1667, 0.1661, 0.5222], ["Ga", 0.3335, 0.5021, 0.5224], ["Ga", 0.4985, 0.8326, 0.5213], ["Ga", 0.5005, 0.3332, 0.5227], ["Ga", 0.667, 0.666, 0.5223], ["Ga", 0.8348, 0.0024, 0.5219], ["Ga", 0.6685, 0.1684, 0.5217], ["Ga", 0.8326, 0.4984, 0.5231], ["Ga", 0.0004, 0.8332, 0.5228], ["Ga", 0.9997, 0.3334, 0.5218], ["N", 0.0, 0.5, 0.509], ["N", 0.1667, 0.8333, 0.509], ["N", 0.0, 0.0, 0.509], ["N", 0.1667, 0.3333, 0.509], ["N", 0.3333, 0.6667, 0.509], ["N", 0.3333, 0.1667, 0.509], ["N", 0.5, 0.5, 0.509], ["N", 0.6667, 0.8333, 0.509], ["N", 0.5, 0.0, 0.509], ["N", 0.6667, 0.3333, 0.509], ["N", 0.8333, 0.6667, 0.509], ["N", 0.8333, 0.1667, 0.509], ["Ga", 0.0, 0.5, 0.4689], ["Ga", 0.1667, 0.8333, 0.4689], ["Ga", 0.0, 0.0, 0.4689], ["Ga", 0.1667, 0.3333, 0.4689], ["Ga", 0.3333, 0.6667, 0.4689], ["Ga", 0.3333, 0.1667, 0.4689], ["Ga", 0.5, 0.5, 0.4689], ["Ga", 0.6667, 0.8333, 0.4689], ["Ga", 0.5, 0.0, 0.4689], ["Ga", 0.6667, 0.3333, 0.4689], ["Ga", 0.8333, 0.6667, 0.4689], ["Ga", 0.8333, 0.1667, 0.4689], ["N", 0.1667, 0.6667, 0.4557], ["N", 0.3333, 1.0, 0.4557], ["N", 0.1667, 0.1667, 0.4557], ["N", 0.3333, 0.5, 0.4557], ["N", 0.5, 0.8333, 0.4557], ["N", 0.5, 0.3333, 0.4557], ["N", 0.6667, 0.6667, 0.4557], ["N", 0.8333, 1.0, 0.4557], ["N", 0.6667, 0.1667, 0.4557], ["N", 0.8333, 0.5, 0.4557], ["N", 0.0, 0.8333, 0.4557], ["N", 1.0, 0.3333, 0.4557], ["Ga", 0.1667, 0.6667, 0.4156], ["Ga", 0.3333, 1.0, 0.4156], ["Ga", 0.1667, 0.1667, 0.4156], ["Ga", 0.3333, 0.5, 0.4156], ["Ga", 0.5, 0.8333, 0.4156], ["Ga", 0.5, 0.3333, 0.4156], ["Ga", 0.6667, 0.6667, 0.4156], ["Ga", 0.8333, 1.0, 0.4156], ["Ga", 0.6667, 0.1667, 0.4156], ["Ga", 0.8333, 0.5, 0.4156], ["Ga", 0.0, 0.8333, 0.4156], ["Ga", 1.0, 0.3333, 0.4156], ["N", 0.0, 0.5, 0.4025], ["N", 0.1667, 0.8333, 0.4025], ["N", 0.0, 0.0, 0.4025], ["N", 0.1667, 0.3333, 0.4025], ["N", 0.3333, 0.6667, 0.4025], ["N", 0.3333, 0.1667, 0.4025], ["N", 0.5, 0.5, 0.4025], ["N", 0.6667, 0.8333, 0.4025], ["N", 0.5, 0.0, 0.4025], ["N", 0.6667, 0.3333, 0.4025], ["N", 0.8333, 0.6667, 0.4025], ["N", 0.8333, 0.1667, 0.4025], ["Ga", 0.0, 0.5, 0.3623], ["Ga", 0.1667, 0.8333, 0.3623], ["Ga", 0.0, 0.0, 0.3623], ["Ga", 0.1667, 0.3333, 0.3623], ["Ga", 0.3333, 0.6667, 0.3623], ["Ga", 0.3333, 0.1667, 0.3623], ["Ga", 0.5, 0.5, 0.3623], ["Ga", 0.6667, 0.8333, 0.3623], ["Ga", 0.5, 0.0, 0.3623], ["Ga", 0.6667, 0.3333, 0.3623], ["Ga", 0.8333, 0.6667, 0.3623], ["Ga", 0.8333, 0.1667, 0.3623], ["N", 0.1667, 0.6667, 0.3492], ["N", 0.3333, 1.0, 0.3492], ["N", 0.1667, 0.1667, 0.3492], ["N", 0.3333, 0.5, 0.3492], ["N", 0.5, 0.8333, 0.3492], ["N", 0.5, 0.3333, 0.3492], ["N", 0.6667, 0.6667, 0.3492], ["N", 0.8333, 1.0, 0.3492], ["N", 0.6667, 0.1667, 0.3492], ["N", 0.8333, 0.5, 0.3492], ["N", 0.0, 0.8333, 0.3492], ["N", 1.0, 0.3333, 0.3492], ["H", 0.3333, 1.0, 0.3283], ["H", 0.1667, 0.1667, 0.3283], ["H", 0.3333, 0.5, 0.3283], ["H", 0.5, 0.8333, 0.3283], ["H", 0.6667, 0.6667, 0.3283], ["H", 0.6667, 0.1667, 0.3283], ["H", 0.8333, 0.5, 0.3283], ["H", 0.0, 0.8333, 0.3283], ["H", 1.0, 0.3333, 0.3283], ["Ga", 0.997, 0.4973, 0.0015], ["Ga", 0.1646, 0.8348, 0.999], ["Ga", 0.9991, 0.0018, 0.0017], ["Ga", 0.1627, 0.3301, 0.0023], ["Ga", 0.3293, 0.6598, 0.9974], ["Ga", 0.3337, 0.1697, 0.9987], ["Ga", 0.501, 0.4964, 0.0019], ["Ga", 0.6671, 0.8313, 0.0013], ["Ga", 0.4968, 0.9927, 0.9982], ["Ga", 0.6634, 0.327, 0.0001], ["Ga", 0.8312, 0.6638, 0.0024], ["Ga", 0.8305, 0.1631, 0.9996], ["N", 0.1672, 0.6678, 0.0119], ["N", 0.333, 0.0006, 0.0115], ["N", 0.1682, 0.1672, 0.014], ["N", 0.3312, 0.4969, 0.0128], ["N", 0.4953, 0.8254, 0.0122], ["N", 0.5007, 0.3296, 0.014], ["N", 0.6661, 0.6644, 0.0143], ["N", 0.8312, 0.999, 0.0143], ["N", 0.663, 0.159, 0.0125], ["N", 0.8298, 0.4961, 0.0134], ["N", 0.9983, 0.8331, 0.0134], ["N", 0.9966, 0.3313, 0.0139], ["Ga", 0.1678, 0.6676, 0.0526], ["Ga", 0.3338, 0.0006, 0.0522], ["Ga", 0.1677, 0.1669, 0.0536], ["Ga", 0.3331, 0.5003, 0.0532], ["Ga", 0.4988, 0.8321, 0.0526], ["Ga", 0.5, 0.3323, 0.0534], ["Ga", 0.6666, 0.6667, 0.0539], ["Ga", 0.833, 0.0003, 0.0536], ["Ga", 0.666, 0.1649, 0.0527], ["Ga", 0.8323, 0.4989, 0.0535], ["Ga", 0.0004, 0.8338, 0.0534], ["Ga", 0.999, 0.3325, 0.0537], ["N", 0.0, 0.5, 0.0664], ["N", 0.1667, 0.8333, 0.0664], ["N", 0.0, 0.0, 0.0664], ["N", 0.1667, 0.3333, 0.0664], ["N", 0.3333, 0.6667, 0.0664], ["N", 0.3333, 0.1667, 0.0664], ["N", 0.5, 0.5, 0.0664], ["N", 0.6667, 0.8333, 0.0664], ["N", 0.5, 0.0, 0.0664], ["N", 0.6667, 0.3333, 0.0664], ["N", 0.8333, 0.6667, 0.0664], ["N", 0.8333, 0.1667, 0.0664], ["Ga", 0.0, 0.5, 0.1065], ["Ga", 0.1667, 0.8333, 0.1065], ["Ga", 0.0, 0.0, 0.1065], ["Ga", 0.1667, 0.3333, 0.1065], ["Ga", 0.3333, 0.6667, 0.1065], ["Ga", 0.3333, 0.1667, 0.1065], ["Ga", 0.5, 0.5, 0.1065], ["Ga", 0.6667, 0.8333, 0.1065], ["Ga", 0.5, 0.0, 0.1065], ["Ga", 0.6667, 0.3333, 0.1065], ["Ga", 0.8333, 0.6667, 0.1065], ["Ga", 0.8333, 0.1667, 0.1065], ["N", 0.1667, 0.6667, 0.1196], ["N", 0.3333, 1.0, 0.1196], ["N", 0.1667, 0.1667, 0.1196], ["N", 0.3333, 0.5, 0.1196], ["N", 0.5, 0.8333, 0.1196], ["N", 0.5, 0.3333, 0.1196], ["N", 0.6667, 0.6667, 0.1196], ["N", 0.8333, 1.0, 0.1196], ["N", 0.6667, 0.1667, 0.1196], ["N", 0.8333, 0.5, 0.1196], ["N", 0.0, 0.8333, 0.1196], ["N", 1.0, 0.3333, 0.1196], ["Ga", 0.1667, 0.6667, 0.1598], ["Ga", 0.3333, 1.0, 0.1598], ["Ga", 0.1667, 0.1667, 0.1598], ["Ga", 0.3333, 0.5, 0.1598], ["Ga", 0.5, 0.8333, 0.1598], ["Ga", 0.5, 0.3333, 0.1598], ["Ga", 0.6667, 0.6667, 0.1598], ["Ga", 0.8333, 1.0, 0.1598], ["Ga", 0.6667, 0.1667, 0.1598], ["Ga", 0.8333, 0.5, 0.1598], ["Ga", 0.0, 0.8333, 0.1598], ["Ga", 1.0, 0.3333, 0.1598], ["N", 0.0, 0.5, 0.1729], ["N", 0.1667, 0.8333, 0.1729], ["N", 0.0, 0.0, 0.1729], ["N", 0.1667, 0.3333, 0.1729], ["N", 0.3333, 0.6667, 0.1729], ["N", 0.3333, 0.1667, 0.1729], ["N", 0.5, 0.5, 0.1729], ["N", 0.6667, 0.8333, 0.1729], ["N", 0.5, 0.0, 0.1729], ["N", 0.6667, 0.3333, 0.1729], ["N", 0.8333, 0.6667, 0.1729], ["N", 0.8333, 0.1667, 0.1729], ["Ga", 0.0, 0.5, 0.213], ["Ga", 0.1667, 0.8333, 0.213], ["Ga", 0.0, 0.0, 0.213], ["Ga", 0.1667, 0.3333, 0.213], ["Ga", 0.3333, 0.6667, 0.213], ["Ga", 0.3333, 0.1667, 0.213], ["Ga", 0.5, 0.5, 0.213], ["Ga", 0.6667, 0.8333, 0.213], ["Ga", 0.5, 0.0, 0.213], ["Ga", 0.6667, 0.3333, 0.213], ["Ga", 0.8333, 0.6667, 0.213], ["Ga", 0.8333, 0.1667, 0.213], ["N", 0.1667, 0.6667, 0.2262], ["N", 0.3333, 1.0, 0.2262], ["N", 0.1667, 0.1667, 0.2262], ["N", 0.3333, 0.5, 0.2262], ["N", 0.5, 0.8333, 0.2262], ["N", 0.5, 0.3333, 0.2262], ["N", 0.6667, 0.6667, 0.2262], ["N", 0.8333, 1.0, 0.2262], ["N", 0.6667, 0.1667, 0.2262], ["N", 0.8333, 0.5, 0.2262], ["N", 0.0, 0.8333, 0.2262], ["N", 1.0, 0.3333, 0.2262], ["H", 0.3333, 1.0, 0.2471], ["H", 0.1667, 0.1667, 0.2471], ["H", 0.3333, 0.5, 0.2471], ["H", 0.5, 0.8333, 0.2471], ["H", 0.6667, 0.6667, 0.2471], ["H", 0.6667, 0.1667, 0.2471], ["H", 0.8333, 0.5, 0.2471], ["H", 0.0, 0.8333, 0.2471], ["H", 1.0, 0.3333, 0.2471], ["O", 0.3311, 0.001, 0.8569], ["O", 0.6785, 0.8715, 0.7062], ["Ge", 0.5959, 0.1146, 0.6302], ["O", 0.8971, 0.1955, 0.8151], ["Ge", 0.6416, 0.2757, 0.9288], ["Ge", 0.2285, 0.4676, 0.9397], ["O", 0.3739, 0.1009, 0.7636], ["O", 0.3174, 0.4893, 0.7795], ["O", 0.2922, 0.866, 0.7289], ["O", 0.8974, 0.2192, 0.6121], ["Ge", 0.9396, 0.9626, 0.6461], ["Ge", 0.0843, 0.4542, 0.8762], ["O", 0.0223, 0.3477, 0.656], ["Ge", 0.7483, 0.7504, 0.944], ["Si", 0.8172, 0.9267, 0.7254], ["O", 0.339, 0.2041, 0.9619], ["Ge", 0.4598, 0.9685, 0.8422], ["O", 0.5239, 0.5012, 0.965], ["O", 0.7279, 0.4948, 0.762], ["Ge", 0.0026, 0.7798, 0.9416], ["O", 0.5326, 0.549, 0.7034], ["O", 0.6196, 0.0116, 0.6054], ["Si", 0.8102, 0.6382, 0.6452], ["O", 0.7864, 0.9138, 0.821], ["O", 0.1277, 0.3181, 0.9625], ["Si", 0.4685, 0.5338, 0.7904], ["O", 0.9752, 0.0138, 0.7139], ["O", 0.8176, 0.6375, 0.6128], ["O", 0.4286, 0.9493, 0.8066], ["Ge", 0.9439, 0.371, 0.8175], ["Ge", 0.5086, 0.5193, 0.6665], ["O", 0.8554, 0.1641, 0.9622], ["O", 0.5538, 0.1089, 0.7195], ["Si", 0.9902, 0.1592, 0.9514], ["O", 0.5089, 0.9064, 0.7576], ["O", 0.8387, 0.6746, 0.963], ["O", 0.1035, 0.0312, 0.6629], ["Ge", 0.4948, 0.9437, 0.9274], ["O", 0.3626, 0.6308, 0.8988], ["O", 0.5847, 0.6336, 0.7685], ["O", 0.5321, 0.3383, 0.9178], ["Ge", 0.9543, 0.4926, 0.9312], ["O", 0.919, 0.5974, 0.6596], ["Ge", 0.2954, 0.827, 0.6322], ["O", 0.8853, 0.7631, 0.7886], ["O", 0.5778, 0.1122, 0.914], ["O", 0.4997, 0.6778, 0.6639], ["O", 0.4182, 0.814, 0.859], ["O", 0.3994, 0.7016, 0.72], ["O", 0.8393, 0.7889, 0.6573], ["O", 0.0554, 0.563, 0.7059], ["O", 0.9073, 0.8468, 0.9246], ["O", 0.2542, 0.6757, 0.7646], ["O", 0.4577, 0.4857, 0.6121], ["Si", 0.3177, 0.7403, 0.8852], ["Si", 0.7706, 0.379, 0.7698], ["Ge", 0.5464, 0.7095, 0.9008], ["O", 0.9471, 0.9745, 0.6115], ["O", 0.8104, 0.787, 0.7381], ["O", 0.8814, 0.0708, 0.8689], ["Si", 0.1894, 0.5106, 0.771], ["O", 0.2239, 0.7461, 0.6644], ["Ge", 0.4844, 0.1065, 0.7892], ["O", 0.3553, 0.7346, 0.6129], ["O", 0.6062, 0.2566, 0.6121], ["O", 0.8093, 0.3714, 0.9133], ["O", 0.144, 0.0792, 0.8805], ["O", 0.0551, 0.9178, 0.832], ["Ge", 0.6445, 0.0591, 0.7425], ["O", 0.8926, 0.2454, 0.7033], ["O", 0.4695, 0.9416, 0.9619], ["Ge", 0.0641, 0.6814, 0.6805], ["O", 0.0947, 0.4737, 0.7989], ["O", 0.4292, 0.9945, 0.6435], ["O", 0.0494, 0.8062, 0.7008], ["O", 0.307, 0.6157, 0.9593], ["Ge", 0.3728, 0.0467, 0.7289], ["O", 0.6441, 0.0648, 0.8449], ["Si", 0.327, 0.3462, 0.6246], ["O", 0.4669, 0.3881, 0.7956], ["Si", 0.451, 0.3114, 0.8246], ["O", 0.7695, 0.6643, 0.8381], ["O", 0.1776, 0.3466, 0.6138], ["O", 0.6869, 0.8327, 0.9641], ["Si", 0.0345, 0.3583, 0.6229], ["O", 0.7915, 0.0399, 0.7449], ["O", 0.1391, 0.3331, 0.8715], ["Ge", 0.2029, 0.046, 0.8496], ["O", 0.0864, 0.4559, 0.9153], ["O", 0.656, 0.5178, 0.6557], ["O", 0.3503, 0.37, 0.6577], ["O", 0.3335, 0.8489, 0.909], ["O", 0.1686, 0.8434, 0.614], ["O", 0.8617, 0.3716, 0.746], ["Ge", 0.4317, 0.358, 0.9433], ["O", 0.6534, 0.1924, 0.7709], ["Ge", 0.7969, 0.0583, 0.838], ["Si", 0.3638, 0.784, 0.7426], ["O", 0.0061, 0.1679, 0.9186], ["O", 0.6274, 0.6388, 0.9199], ["O", 0.1159, 0.414, 0.7444], ["O", 0.0109, 0.0396, 0.965], ["O", 0.1643, 0.634, 0.8726], ["O", 0.3212, 0.3997, 0.9233], ["O", 0.2874, 0.2053, 0.8318], ["O", 0.0506, 0.4992, 0.6107], ["O", 0.855, 0.0414, 0.6624], ["Ge", 0.0982, 0.9812, 0.6968], ["O", 0.0016, 0.5023, 0.9642], ["O", 0.6708, 0.3083, 0.9632], ["O", 0.9473, 0.4077, 0.8527], ["O", 0.5988, 0.8778, 0.9126], ["O", 0.7054, 0.1825, 0.6593], ["O", 0.3077, 0.2029, 0.6129], ["Ge", 0.7547, 0.6668, 0.7645], ["O", 0.5325, 0.4302, 0.848], ["O", 0.5226, 0.2161, 0.8179], ["O", 0.0008, 0.6576, 0.9184], ["O", 0.8223, 0.4044, 0.8013], ["O", 0.5957, 0.6935, 0.8683], ["O", 0.2686, 0.0929, 0.7106], ["Ge", 0.9886, 0.4016, 0.7209], ["Ge", 0.8668, 0.2018, 0.6675], ["Ge", 0.531, 0.7075, 0.6994], ["O", 0.5138, 0.6176, 0.8193], ["Ge", 0.044, 0.1595, 0.8848], ["O", 0.1472, 0.8544, 0.9617], ["Si", 0.6031, 0.6004, 0.8441], ["Ge", 0.8798, 0.8229, 0.8215]]}, "definitions": "The barrier for holes is the channel's valence edge less the insulator's, and that for electrons is the insulator's conduction edge less the channel's. By our own rule, the glass's valence edge passes over one filled level for every 20 anions, which in oxides usually puts it 0.2 to 0.7 eV under the highest, and with nitrogen can put it further. Its conduction edge passes over up to as many empty levels that are spread over fewer than ten atoms.", "notes_on_the_results": {"known_limit": "Against 12 measured cases on GaN and SiC, ten of this method's conduction edges were within about 0.8 eV, as often high as low. MgO's was about 3 eV too low, and that of an oxide of Al and Ti 1.5 eV too high. So a change in the barrier for electrons between insulators was no better than predicting none. "}, "run_times": ["r²SCAN and HSE06 on the channel's crystal (4 atoms): 11 s on 16 vCPUs (Intel Xeon).", "melt, quench and vibrations of the glass with PET-MAD, 6 runs (111 atoms): 1,515 to 1,641 s each on 4 vCPUs (AMD EPYC).", "r²SCAN relaxation of the glass in the DFT code, 6 runs (111 atoms): 100 to 684 s each on 16 vCPUs (AMD EPYC).", "levels of the glass in the DFT code, once with HSE06 and twice with dielectric-dependent PBE0, 6 runs (111 atoms): 326 to 715 s each on 16 vCPUs (AMD EPYC, Intel Xeon).", "melt and quench of the insulator on the channel with PET-MAD, 10 runs (297 atoms): 781 to 1,289 s each on 16 vCPUs (AMD EPYC, Intel Xeon).", "r²SCAN relaxation of the stack in the DFT code, 10 runs (387 atoms): 376 to 726 s each on 16 vCPUs (AMD EPYC)."]}